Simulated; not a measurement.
{"formula": "TlSn5Br12", "space_group": "C2/m", "property": "Mössbauer parameters", "of": {"nucleus": "119Sn"}, "method": {"name": "r²SCAN+rVV10", "program": "dft", "known_error": "In our tests its isomer shifts missed 27 measured ones by 0.12 mm/s on average, and its splittings were typically a quarter off, and too large for tin(II)."}, "notes": ["The parameters are for atoms at rest. Velocities are for the γ ray of 23.87 keV. The splitting has the sign of eQVzz, for the excited level's tabulated quadrupole moment Q of −132 mb (Stone, IAEA, INDC(NDS)-0833, 2021). A site's number counts its element's sites in the structure's order.", "The hyperfine field rests on the calculated magnetic order, leaves out its orbital and dipolar parts, and isn't given as a value. At Sb in Pd₂MnSb it was 15% too large (Phys. Rev. C 13, OSTI 7362589).", "The isomer shift is against CaSnO₃ or SnO₂, from the density at the nucleus by a straight line that is fitted to the measured shifts of 27 sites. How well it ranks similar crystals hasn't been tested.", "Spin–orbit coupling is left out, which can move the gradients at and beside Tl and Sn. In our tests it moved some heavy elements' by next to nothing, and Bi's in Bi₂Se₃ by over half.", "The gradients are those of the magnetic state, whose order, uneven filling of the orbitals or slight distortion can give a site a gradient or an asymmetry that the structure's symmetry forbids.", "The remaining notes are on the crystal's structure and ground state.", "Without a U, r²SCAN+rVV10 can turn an insulating oxide or halide with moments into a metal.", "r²SCAN+rVV10 can give a metal moments that are too large, or that the real one lacks, and can choose the wrong order."], "caution": "The crystal's structure or ground state is in some doubt; see the notes after the results.", "values": {"sites": {"Sn1": {"isomer_shift_mm_per_s": 4.26, "quadrupole_splitting_mm_per_s": -0.21, "Vzz_1e21_V_per_m2": 2.51, "asymmetry": 0.26, "Vzz_axis": "at 58° to its shortest bond (to Br)", "contact_hyperfine_field_T": null}, "Sn2": {"isomer_shift_mm_per_s": 3.64, "quadrupole_splitting_mm_per_s": -0.06, "Vzz_1e21_V_per_m2": 0.74, "asymmetry": 0.02, "Vzz_axis": "at 53° to its shortest bond (to Br)", "contact_hyperfine_field_T": null}, "Sn3": {"isomer_shift_mm_per_s": 4.26, "quadrupole_splitting_mm_per_s": -0.21, "Vzz_1e21_V_per_m2": 2.54, "asymmetry": 0.11, "Vzz_axis": "at 58° to its shortest bond (to Br)", "contact_hyperfine_field_T": null}}, "mean_isomer_shift_mm_per_s": 4.01}, "structure": {"cell": {"a": 7.566, "b": 13.084, "c": 12.626, "beta": 101.56}, "sites": [["Tl", "2a", 0, 0, 0], ["Sn", "2d", 0, 0.5, 0.5], ["Sn", "4g", 0, 0.3338, 0], ["Sn", "4h", 0, 0.1654, 0.5], ["Br", "4i", 0.1241, 0, 0.3642], ["Br", "4i", 0.3298, 0, 0.8663], ["Br", "8j", 0.1223, 0.3321, 0.3703], ["Br", "8j", 0.232, 0.1882, 0.1323]], "relaxed_in": "r²SCAN+rVV10", "starting_structure": "a calculated one from the Alexandria database"}, "ground_state": {"method": "r²SCAN+rVV10", "program": "dft", "energy_above_hull_meV_per_atom": 92, "magnetic_order": "ferromagnetic", "kind_of_order_is_decided_in_this_method": false}, "notes_on_the_results": {"notes": ["At Sn1 the calculation gives a contact hyperfine field of +4.2 T, counted as positive along the crystal's net spin moment.", "At Sn2 the calculation gives a contact hyperfine field of +271.4 T, counted as positive along the crystal's net spin moment.", "At Sn3 the calculation gives a contact hyperfine field of +3.7 T, counted as positive along the crystal's net spin moment.", "By Löwdin's projections, Sn1's valence shell holds 1.98 s and 1.42 p electrons, of which the p orbital along the axis of Vzz holds 0.45 electrons, and the two across it 0.49 each on average; Sn2's valence shell holds 1.82 s and 1.55 p electrons, of which the p orbital along the axis of Vzz holds 0.51 electrons, and the two across it 0.52 each on average; Sn3's valence shell holds 1.98 s and 1.42 p electrons, of which the p orbital along the axis of Vzz holds 0.45 electrons, and the two across it 0.49 each on average. These counts move charge from anions to cations, so they compare only between sites with like neighbours, and to about 0.03 electron. In our tests an imbalance of under 0.2 electron followed the gradient poorly. In a few test crystals an s electron was worth about +3.6 mm/s of shift, and a p electron −0.4.", "The remaining notes are on the crystal's structure and ground state.", "The magnetic order is undecided, since the lowest states are too close to rank with confidence.", "The ground state's Fermi level lies about 0.2 eV below a gap of about 1.6 eV, with 1 hole between them for every 18 atoms."]}, "run_times": {"this_property": ["r²SCAN+rVV10 single point with electric field gradients, 2 runs (18 atoms, spin-polarised): 1.9 min (168 k-points) and 3.4 min (336 k-points) on 16 vCPUs (Intel Xeon).", "r²SCAN+rVV10 single point (18 atoms, 168 k-points, spin-polarised): 2.4 min on 16 vCPUs (Intel Xeon).", "Together these used 2.0 vCPU-hours."]}}